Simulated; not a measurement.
{"formula": "Mg8IrIn2", "space_group": "Immm", "property": "relaxed structure and formation energy", "method": {"name": "r²SCAN", "program": "dft", "known_error": "On alloys and other crystals with few anions or none in our tests, it missed measured formation enthalpies by 0.05 eV per atom and volumes by 1.5% on average. Its competing phases and elements may have used any of our builds. Put on one zero, their energies agreed within 0.13 meV per atom in nine of ten, but about one magnetic run in fifty ended in another state."}, "notes": ["A learned potential took the relaxation's first steps, and DFT finished it. No distortion of lower symmetry was looked for, except any that an order of spins or orbitals brings, so the crystal may be unstable against one.", "The values with spin–orbit coupling rest on a further run, with no atom moved. All the others leave it out.", "The hull is built from a list of measured and predicted phases of these elements, in the same method. Most of those were relaxed by a learned potential and then loosely by DFT, which in a few left the potential's cell as it was.", "In our tests the cohesive energies of 22 transition metals missed by 0.4 eV per atom on average, and a compound carries its elements' errors in proportion.", "The states at the Fermi level are averaged over about 0.1 eV.", "A label such as Mg1 counts that element's sites, in the structure's order.", "The formation energy is relative to hcp Mg, fcc Ir and tetragonal In."], "structure": {"cell": {"a": 4.729, "b": 6.862, "c": 14.25}, "sites": [["Mg", "4g", 0, 0.228, 0], ["Mg", "4i", 0, 0, 0.176], ["Mg", "8l", 0, 0.2399, 0.3658], ["Ir", "2b", 0, 0.5, 0.5], ["In", "4j", 0.5, 0, 0.319]], "relaxed_in": "r²SCAN", "before_relaxation": {"source": "a calculated one from the Alexandria database", "space_group": "Immm", "cell": {"a": 4.727, "b": 6.97, "c": 14.343}, "sites": [["Mg", "4g", 0, 0.2281, 0], ["Mg", "4i", 0, 0, 0.1749], ["Mg", "8l", 0, 0.2387, 0.3663], ["Ir", "2b", 0, 0.5, 0.5], ["In", "4j", 0.5, 0, 0.3178]]}}, "values": {"formation_energy_eV_per_atom": -0.197, "energy_above_hull_meV_per_atom": 12, "cohesive_energy_eV_per_atom": 2.52, "band_gap_eV": 0.0, "states_at_fermi_level_per_eV_per_atom": 0.3, "unenhanced_sommerfeld_coefficient_mJ_per_K2_per_mol_of_atoms": 0.71, "density_g_per_cm3": 4.43, "volume_Å3_per_atom": 21.02, "magnetic_order": "none", "formation_energy_with_spin_orbit_eV_per_atom": -0.194, "band_gap_with_spin_orbit_eV": 0.0, "states_at_fermi_level_with_spin_orbit_per_eV_per_atom": 0.3, "dimensions_of_bonding": 3, "is_polar": false, "nearest_neighbours_Å": {"Mg–Ir": 2.62, "Mg–In": 2.96, "Mg–Mg": 2.96}, "neighbours": {"Mg1": "2 Ir at 2.84 Å, 7 Mg (2 at 2.96, 4 at 3.05 and 1 at 3.13 Å) and 2 In at 3.18 Å", "Mg2": "8 Mg (2 at 2.96, 4 at 3.02 and 2 at 3.17 Å), 4 In (2 at 3.12 and 2 at 3.43 Å) and 2 Ir at 3.45 Å", "Mg3": "1 Ir at 2.62 Å, 3 In (2 at 2.96 and 1 at 3.18 Å) and 6 Mg at 3.02 to 3.29 Å", "Ir": "8 Mg (4 at 2.62 and 4 at 2.84 Å) [distorted cube]", "In": "12 Mg at 2.96 to 3.43 Å [anticuboctahedron]"}, "lowest_mixture_of_other_formulas": [{"formula": "Mg6IrIn2", "space_group": "P-62m", "share_of_atoms": 0.436, "formation_energy_eV_per_atom": -0.241, "structure_is_by_analogy": true}, {"formula": "Mg44Ir7", "space_group": "F-43m", "share_of_atoms": 0.309, "formation_energy_eV_per_atom": -0.228, "structure_is_from": "the Materials Project"}, {"formula": "Mg2In", "space_group": "P-62m", "share_of_atoms": 0.255, "formation_energy_eV_per_atom": -0.13, "structure_is_from": "the Materials Project"}], "energy_above_that_mixture_meV_per_atom": 12}, "notes_on_the_results": {"notes": ["No other structure of this formula was found to lie lower.", "No moments survive from a start with parallel spins."]}, "run_times": {"relaxation_and_ground_state": ["The learned potential PET-MAD, first guess at the structure, which DFT may not use (11 atoms): 12 s on 4 vCPUs (Intel Xeon).", "r²SCAN single point, 3 runs (11 atoms): from 7 s (135 k-points, light settings) to 17 s (135 k-points, spin-polarised, light settings) on 4 vCPUs (AMD EPYC), summing to 39 s.", "r²SCAN single point (11 atoms, 432 k-points): 8 s on 16 vCPUs (AMD EPYC).", "r²SCAN relaxation, 2 runs (11 atoms): 10 s (160 k-points, 5 steps) and 14 s (432 k-points, 4 steps) on 16 vCPUs (AMD EPYC).", "r²SCAN single point with band energies (11 atoms, 192 k-points, bands at 175 k-points): 12 s on 16 vCPUs (AMD EPYC).", "r²SCAN single point with density of states (11 atoms, 72 k-points, 576-point k-mesh for the density of states): 9 s on 16 vCPUs (AMD EPYC).", "r²SCAN+SOC single point with density of states (11 atoms, 72 k-points, 576-point k-mesh for the density of states): 22 s on 16 vCPUs (AMD EPYC).", "Together these used 23 vCPU-minutes."]}}